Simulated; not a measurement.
{"formula": "ScTi2Ni9", "space_group": "P4/mmm", "property": "plasma frequency and Fermi velocity", "method": {"name": "r²SCAN", "program": "The DFT code and BoltzTraP2 26.3.1", "known_error": "In our tests on 28 metals, its plasma frequencies missed the measured ones by 13% in the median and were mostly too high, most of all in the magnets Fe and FeSn, at 1.7 and 2.6 times the measured."}, "notes": ["BoltzTraP2 interpolated the bands from 6308 irreducible k-points. The sums over the Fermi surface are at 300 K, without spin–orbit coupling. The plasma frequency is Drude's, unscreened. All electrons are taken to have one mean free path λ, which isn't calculated. Correlations that make electrons heavier are left out."], "values": {"plasma_frequency_eV": 2.93, "rms_fermi_velocity_1e5_m_per_s": 2.73, "resistivity_times_mean_free_path_1e-16_ohm_m2": 21.8, "lowest_plasma_frequency_eV": 2.74, "highest_plasma_frequency_eV": 3.02, "resistivity_times_mean_free_path_along_best_axis_1e-16_ohm_m2": 21.3, "resistivity_times_mean_free_path_along_worst_axis_1e-16_ohm_m2": 22.7}, "structure": {"cell": {"a": 3.602, "c": 10.812}, "sites": [["Sc", "1a", 0, 0, 0], ["Ti", "2g", 0, 0, 0.3347], ["Ni", "1c", 0.5, 0.5, 0], ["Ni", "2e", 0, 0.5, 0.5], ["Ni", "2h", 0.5, 0.5, 0.3376], ["Ni", "4i", 0, 0.5, 0.1755]], "relaxed_in": "r²SCAN", "starting_structure": "a calculated one from the Alexandria database"}, "ground_state": {"method": "r²SCAN", "program": "dft", "energy_above_hull_meV_per_atom": 8, "magnetic_order": "none"}, "notes_on_the_results": {"notes": ["The plasma frequency is 3.02 eV in the ab plane and 2.74 along c, with a root mean square of 2.93. On their own k-mesh, these sums have 0.52 states per eV and atom at the Fermi level.", "The resistivity times λ is 21.3 × 10⁻¹⁶ Ω m² in the ab plane and 22.7 along c, with a harmonic mean of 21.8."]}, "run_times": {"this_property": ["r²SCAN single point with band energies (12 atoms, 324 k-points, bands at 60 k-points): 22 s on 4 vCPUs (AMD EPYC).", "r²SCAN single point with band energies, 20 runs (12 atoms, 324 k-points): from 11 s (bands at 156 k-points) to 42 s (bands at 320 k-points) on 16 vCPUs (AMD EPYC), summing to 7.5 min.", "BoltzTraP2, band interpolation and Boltzmann transport, 5 runs (12 atoms): from 6 s (10 bands, 60 irreducible k-points) to 50 s (13 bands, 2,288 irreducible k-points) on 4 vCPUs (AMD EPYC), summing to 88 s.", "BoltzTraP2, band interpolation and Boltzmann transport (12 atoms, 13 bands, 6,308 irreducible k-points): 3.1 min on 32 vCPUs (AMD EPYC).", "Together these used 3.8 vCPU-hours."]}}